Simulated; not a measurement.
{"property": "how strain changes a hop's barrier", "host": "zinc-blende GaSb", "formula": "GaSb", "defect": "an interstitial Si", "symbol": "Si_i", "method": "Plane-wave PAW DFT, in a supercell of 256 sites with one k-point away from Γ, Gaussian smearing of 0.01 eV and no symmetry, at 0 K and without vibrations, dispersion or spin–orbit coupling. The starts are the lowest form and the highest saddle of the lowest path for long-range travel that a search with elastic bands had found in r²SCAN, without strain and with an older build. r²SCAN relaxed the atoms to 0.005 eV/Å without strain, and to 0.01 at each strain of the series. The saddle, to twice those forces, came from a minimum-mode search that tested its curvature and order once but not its ends, and was mostly followed by relaxations across that mode and our own Newton steps along it. HSE06 and PBEsol each moved the atoms again, without strain. Each method has its own lattice and elastic constants, and its cutoff's middle is 450 eV in r²SCAN, 390 eV in HSE06 and 390 eV in PBEsol. Each relaxed cell was searched for lower electronic states. A strained one starts from the unstrained structure and magnetic order, so another form may come lower under strain. Dipoles come from the stress less the perfect supercell's, averaged over the defect's own symmetry. Charged formation energies have Kumagai and Oba's correction, with r²SCAN's static permittivity and its slope in the strain. Their dipoles take the band edge's own slope, in place of the program's estimated offset. A barrier is a plain difference of energies.", "known_error": "This kind missed its check against measurements. The main methods missed five measured migration volumes, all small, by 93% of their mean size on average. Only one was in a host with a gap, germanium, where r²SCAN has the right sign but over twice the size. No saddle's anisotropy was checked. A migration volume can depend on the supercell's size, mostly in oxides and Ge. In r²SCAN a larger supercell changed 13 of 77 migration volumes by over 10% and 0.5 Å³, with a median of 19% among those. Ten of them were among the 32 in oxides, and two among the five in Ge.", "definitions": "Strain and stress are positive in tension. The conventional cell's a lies along x and its b in the plane of x and y, and tensors are listed as xx, yy, zz, yz, xz and xy. The elastic dipole is minus the formation energy's slope in the strain, with the atoms' chemical potentials fixed. The relaxation volume is that energy's slope in the pressure, where 1 Å³ is 6.24 meV/GPa. It's the crystal's change of volume at a fixed number of sites. An atom's listed neighbours are only its nearest, and may leave out bonds that are over about a tenth longer. A charged defect's values depend on where its electrons go, and have the Fermi level tied to the valence band's top unless they name the conduction band. Where a strain splits either edge, dipoles and slopes take its mean. The barrier is the saddle's energy over the lowest form's, which needn't lie beside it, and leaves out the defect's formation. The migration dipole is the saddle's less the mean over the lowest form's orientations, and a positive migration volume means that pressure raises the barrier. Under biaxial strain the crystal is a film on the named plane with a free face, and under uniaxial stress a bar along the named direction with free sides, both by linear elasticity. Slopes are for the printed orientation under each equivalent plane or direction. The series takes at each sign the one that lowers the energy most, as if the defect could turn, and does so for the form and the saddle separately, so it gives the easiest copy of this hop, which needn't be enough for long-range travel. The barrier's slopes hold only while a strain splits the lowest form's orientations by less than kT.", "notes": ["In its lowest form the added Si has taken a site of Ga, and the atom between the sites is the Ga that it ousted.", "This charge needn't be the stable one at a given Fermi level."], "host_crystal": {"space_group": "F-43m", "a_b_c_Å": {"r²SCAN": [6.132, 6.132, 6.132], "HSE06": [6.141, 6.141, 6.141], "PBEsol": [6.111, 6.111, 6.111]}, "volume_per_atom_Å3": {"r²SCAN": 28.82, "HSE06": 28.94, "PBEsol": 28.53}, "bulk_modulus_GPa": {"r²SCAN": 54, "HSE06": 54, "PBEsol": 48}, "elastic_constants_in_r²SCAN_GPa": {"C11": 87, "C12": 37, "C44": 44}, "band_gap_eV": {"r²SCAN": 0.42, "HSE06": 0.73}, "gap_under_pressure_meV_per_GPa": {"r²SCAN": 141.1, "HSE06": 153.1}}, "lowest_form": {"charge": 2, "net_spin_μB": 0, "structure_in_r²SCAN": {"point_group_within_0.04_Å": "3m", "in_words": "One Si has 4 Sb at 2.65 to 2.67 Å and 1 Ga at 2.77 Å, and lies on a site of Ga, which in the perfect crystal has 4 neighbours at a mean 2.65 Å. One Ga lies between the sites, with 3 Ga at 2.75 Å, 1 Si at 2.77 Å and 6 Sb at 3.06 to 3.17 Å.", "nearest_atoms_Å": ["Si -0.80 -0.80 -0.80", "Ga 0.80 0.80 0.80", "Sb -2.33 -2.33 -2.33", "Sb 0.72 0.72 -2.37", "Sb 0.72 -2.37 0.72", "Sb -2.37 0.72 0.72", "Ga 2.35 2.35 -0.86", "Ga 2.35 -0.86 2.35", "Ga -0.86 2.35 2.35", "Sb 0.73 0.73 3.86", "Sb 3.86 0.73 0.73", "Sb 0.73 3.86 0.73"]}, "Bader_charges_and_volumes_in_r²SCAN": "Si +0.13 e and 21.9 Å³; Ga +0.22 e and 18.3 Å³; the perfect host's Ga +0.38 e and 20.9 Å³; the perfect host's Sb -0.38 e and 36.8 Å³", "elastic_dipole_eV": {"r²SCAN": [7.4, 7.4, 7.4, -0.1, -0.1, -0.1], "HSE06": [7.2, 7.2, 7.2, -0.1, -0.1, -0.1]}, "relaxation_volume_Å3": {"r²SCAN": 22.1, "HSE06": 21.4}, "relaxation_volume_with_the_Fermi_level_at_the_conduction_band_Å3": {"r²SCAN": 67.3, "HSE06": 70.4}}, "saddle": {"charge": 2, "net_spin_μB": 0, "structure_in_r²SCAN": {"point_group_within_0.04_Å": "m", "in_words": "One Si has 1 Ga at 2.42 Å and 3 Sb at 2.58 to 2.65 Å, and lies 0.59 Å from a site of Ga, which in the perfect crystal has 4 neighbours at a mean 2.65 Å. One Ga lies between the sites, with 1 Si at 2.42 Å, 1 Sb at 2.61 Å and 1 Ga at 2.64 Å. One Sb has 4 Ga at 2.61 to 2.70 Å, and lies 0.78 Å from a site of Sb, which in the perfect crystal has 4 neighbours at a mean 2.65 Å. The host's other largest moves are Ga by 0.43 Å and Sb by 0.35 Å.", "nearest_atoms_Å": ["Si 0.88 -1.28 -1.28", "Ga 0.83 0.43 0.43", "Sb -1.71 0.84 0.84", "Sb 2.06 0.39 -2.85", "Sb 2.06 -2.85 0.39", "Ga -2.86 2.11 -1.15", "Ga -2.86 -1.15 2.11", "Ga 0.14 2.23 2.23", "Sb -1.09 -2.53 -2.53", "Sb -1.35 3.72 3.72"]}, "Bader_charges_and_volumes_in_r²SCAN": "Si +0.13 e and 23.2 Å³; Ga +0.23 e and 20.6 Å³; Sb -0.50 e and 37.3 Å³", "elastic_dipole_eV": {"r²SCAN": [11.9, 8.8, 8.8, 0.7, -6.3, -6.3], "HSE06": [11.2, 8.1, 8.1, 0.8, -6.5, -6.5]}, "relaxation_volume_Å3": {"r²SCAN": 29.3, "HSE06": 27.4}, "relaxation_volume_with_the_Fermi_level_at_the_conduction_band_Å3": {"r²SCAN": 74.5, "HSE06": 76.5}}, "hop": {"largest_moves_between_its_ends": "Ga by (-1.6, -1.5, -1.5) Å and Si by (1.5, -1.6, -1.6) Å", "barrier_eV": {"r²SCAN": 1.32, "HSE06": 1.46, "PBEsol": 1.35}, "migration_dipole_eV": {"r²SCAN": [4.5, 1.4, 1.4, 0.7, -6.3, -6.3], "HSE06": [4.1, 1.0, 1.0, 0.8, -6.5, -6.5], "PBEsol": [3.1, 1.4, 1.4, 0.8, -4.5, -4.5]}, "migration_volume_Å3": {"r²SCAN": 7.2, "HSE06": 6.1, "PBEsol": 6.6}, "slopes_of_the_barrier": {"meV_per_%_of_biaxial_strain": {"(0 0 1), (0 1 0)": {"r²SCAN": -47, "HSE06": -43, "PBEsol": -31}, "(1 0 0)": {"r²SCAN": 11, "HSE06": 14, "PBEsol": 0}}, "meV_per_%_of_strain_under_uniaxial_stress": {"[1 1 0], [1 0 1]": {"r²SCAN": 42, "HSE06": 47, "PBEsol": 32}, "[1 -1 0], [1 0 -1]": {"r²SCAN": -87, "HSE06": -88, "PBEsol": -62}, "[0 1 1]": {"r²SCAN": -2, "HSE06": -1, "PBEsol": -8}, "[0 1 -1]": {"r²SCAN": 13, "HSE06": 15, "PBEsol": 8}}}, "classical_rates_with_an_assumed_prefactor_of_1e13_per_s": {"at_400_°C": {"log10_of_hops_per_s": {"r²SCAN": 3.1, "HSE06": 2.1, "PBEsol": 2.9}, "factor_at_1_GPa_of_pressure": {"r²SCAN": 0.46, "HSE06": 0.52, "PBEsol": 0.49}, "range_of_the_methods_in_decades": 1.0}}}, "agreement_of_the_methods": "Each of the defect's volumes and slopes has 2 to 3 methods. Of the 11 that aren't close to zero, they differ on the sign of 1 (the biaxial slope for the barrier on (1 0 0)), and their range is a median 30% of the largest size.", "series_in_r²SCAN": {"hydrostatic_pressure": {"volume_change_%": [-1.5, 0.0, 1.5], "pressure_GPa": [0.83, 0.0, -0.77], "lowest_form": {"mean_distance_from_Si_to_its_4_nearest_Sb_Å": [2.65, 2.661, 2.672]}, "saddle": {"mean_distance_from_Si_to_its_1_nearest_Ga_Å": [2.412, 2.419, 2.427]}, "barrier_eV": [1.359, 1.323, 1.286]}, "biaxial_strain_on_(0 0 1)_unless_another_is_named": {"strain_%": [-2.0, -1.0, 0.0, 1.0, 2.0], "stress_GPa": [-1.99, -0.96, 0.0, 0.89, 1.71], "volume_change_per_unit_strain": 1.15, "lowest_form": {"mean_distance_from_Si_to_its_4_nearest_Sb_Å": [2.644, 2.653, 2.661, 2.67, 2.678]}, "saddle": {"plane": ["(1 0 0)", "(1 0 0)", null, "(0 0 1)", "(0 0 1)"], "mean_distance_from_Si_to_its_1_nearest_Ga_Å": [2.393, 2.405, 2.419, 2.421, 2.421]}, "barrier_eV": [1.278, 1.306, 1.323, 1.269, 1.205]}, "uniaxial_stress_along_[1 1 0]_unless_another_is_named": {"strain_%": [-1.0, 0.0, 1.0], "stress_GPa": [-0.92, 0.0, 0.87], "volume_change_per_unit_strain": 0.56, "lowest_form": {"direction": ["[1 1 0]", null, "[1 -1 0]"], "mean_distance_from_Si_to_its_4_nearest_Sb_Å": [2.657, 2.661, 2.665]}, "saddle": {"direction": ["[1 1 0]", null, "[1 -1 0]"], "mean_distance_from_Si_to_its_1_nearest_Ga_Å": [2.417, 2.419, 2.421]}, "barrier_eV": [1.281, 1.323, 1.233]}}, "run_times": ["r²SCAN relaxation and search for lower states of the perfect supercell, in the DFT code (256 atoms): 336 s on 32 vCPUs (Intel Xeon).", "r²SCAN relaxation and search for lower states, in the DFT code (257 atoms): 650 s on 32 vCPUs (AMD EPYC 9755).", "r²SCAN relaxations and searches for lower states under strain of the perfect supercell, in the DFT code, 5 runs (256 atoms): 1,083 to 2,078 s each on 32 vCPUs (AMD EPYC 9755).", "r²SCAN relaxations and searches for lower states under strain, in the DFT code (257 atoms): 4,951 s on 32 vCPUs (Intel Xeon 6975P-C).", "r²SCAN saddle search and search for lower states, in the DFT code (257 atoms): 3,822 s on 32 vCPUs (AMD EPYC 9755).", "r²SCAN saddle searches and searches for lower states under strain, in the DFT code (257 atoms): 9,787 s on 32 vCPUs (Intel Xeon 6975P-C).", "HSE06 relaxation and search for lower states of the perfect supercell, in the DFT code (256 atoms): 101 s on one H100.", "HSE06 relaxation and search for lower states, in the DFT code (257 atoms): 107 s on one H100.", "HSE06 saddle search and search for lower states, in the DFT code (257 atoms): 149 s on one H100.", "PBEsol relaxation and search for lower states of the perfect supercell, in the DFT code (256 atoms): 371 s on 32 vCPUs (AMD EPYC 9755).", "PBEsol relaxation and search for lower states, in the DFT code (257 atoms): 403 s on 32 vCPUs (Intel Xeon 6975P-C).", "PBEsol saddle search and search for lower states, in the DFT code (257 atoms): 893 s on 32 vCPUs (AMD EPYC 9755)."]}